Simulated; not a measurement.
{"formula": "GeS2", "space_group": "I4_1/acd", "property": "surface energy and band edges", "of": {"face": "(1 1 2)", "termination": "0.5 S (out of 5 S), with Ge at 2.19 Å, 4.5 S (out of 5 S) at 2.64 Å and 3 S at 3.03 Å beneath it as cut"}, "method": {"name": "r²SCAN+rVV10 on a slab, with HSE06 for the band edges that are marked so", "program": "dft", "known_error": "In our tests on ten faces, ionisation energies were on average 0.4 eV off in HSE06 and 0.8 in r²SCAN, and up to 1.1 and 1.7 too low (MgO), and seven faces' affinities 0.3 and 0.4 eV off on average, and up to 0.9 and 1.2; the surface energy is untested."}, "notes": ["The band edges given are the crystal's own.", "Broken Ge–S bonds may be left dangling, and a face that rebonds can have a far lower energy and other band edges.", "The surface stress is rough: in our test on one face of a metal, it went from 0.8 to 1.9 N/m with the mesh and the thickness.", "The cut isn't flat, but goes round some atoms.", "The cut breaks 2.1 Ge–S (2.22 Å) bonds per nm², for the two new faces together.", "The slab is bare and stoichiometric. A learned potential (PET-OMat) chose its cut and starting positions, from which r²SCAN+rVV10 relaxed it, with its middle held. A reconstruction may have been missed.", "The remaining notes are on the crystal's structure and ground state.", "The gap in r²SCAN+rVV10 is typically 20 to 30% too narrow, by our tests."], "caution": "Some of these results are doubtful; see the notes after them.", "structure": {"origin_choice": 2, "cell": {"a": 11.046, "c": 18.837}, "sites": [["Ge", "32g", 0.0943, 0.1247, 0.3109], ["S", "16d", 0, 0.25, 0.0137], ["S", "16e", 0.2125, 0, 0.25], ["S", "32g", 0.0307, 0.0136, 0.8759]], "relaxed_in": "r²SCAN+rVV10", "starting_structure": "a calculated one from the Materials Project", "slab": {"atoms": 144, "thickness_A": 18.0, "surface_cell": {"a": 12.24, "b": 15.62, "gamma": 90.0}}}, "values": {"surface_energy_J_per_m2": 0.65, "ionisation_energy_eV": 7.01, "electron_affinity_eV": 4.47, "ionisation_energy_hse06_eV": 7.55, "electron_affinity_hse06_eV": 4.2, "work_function_eV": 6.32, "gap_at_face_eV": 0.0, "tensile_surface_stress_averaged_over_directions_N_per_m": 0.1, "outer_atoms_move_out_from_slab_middle_A": {"S": 0.03}}, "ground_state": {"method": "r²SCAN+rVV10", "program": "dft", "energy_above_hull_meV_per_atom": 0, "magnetic_order": "none"}, "notes_on_the_results": {"notes": ["The face has states of its own at the Fermi level. Moments or a larger reconstruction could open a gap and lower the energy.", "HSE06 was run on a mesh that is coarse for a slab with no gap, so its band edges are less sure.", "Another cut of this face, which the learned potential puts about as low or lower, wasn't calculated to the end or failed a check."]}, "run_times": {"this_property": ["The learned potential PET-OMat, first guess at the structure, which DFT may not use (48 atoms): 14 s on 4 vCPUs (AMD EPYC).", "The learned potential PET-OMat, screening and relaxations of candidate slabs, 5 runs: from 96 s (at most 128 atoms, 1 face) to 14 min (at most 200 atoms, 7 faces) on 16 vCPUs (AMD EPYC), summing to 27 min.", "r²SCAN+rVV10 relaxation in a fixed cell, 12 runs (cell with vacuum): from 67 s (96 atoms, 4 k-points, 7 steps) to 5.9 min (144 atoms, 9 k-points, 7 steps) on 16 vCPUs (AMD EPYC), summing to 33 min.", "r²SCAN+rVV10 single point, 27 runs: from 9 s (48 atoms, 16 k-points) to 5.9 min (144 atoms, 20 k-points, cell with vacuum) on 16 vCPUs, summing to 46 min.", "r²SCAN+rVV10 single point with band energies, 6 runs: from 9 s (48 atoms, 2×2×2 k-mesh, bands at 1 k-point) to 7.8 min (144 atoms, 20 k-points, bands at 14 k-points, cell with vacuum) on 16 vCPUs (AMD EPYC), summing to 26 min.", "HSE06 single point with band energies (48 atoms, 9 k-points, bands at 2 k-points): 38 s on 32 vCPUs (AMD EPYC).", "HSE06 single point, 5 runs (96 atoms, cell with vacuum): from 95 s (1 k-point) to 16 min (4 k-points) on 16 vCPUs (AMD EPYC), summing to 40 min.", "Together these used 46 vCPU-hours.", "These runs were for 7 cuts of its faces together."]}}